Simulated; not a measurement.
{"formula": "Pd4Cu5Al", "space_group": "P-1", "property": "orbital make-up of the electronic states", "method": {"name": "r²SCAN, with Löwdin's projections of the states", "program": "our DFT code", "known_error": "In our tests on 61 crystals, our DFT code and VASP agreed within 0.05 eV on a centre and 1 point on a share nine times in ten, but another choice of orbitals often changes a share by 10 to 60% of itself, and typically moves a centre by 0.1 eV, or by 0.3 for an early metal's d and 0.7 for a metal's p."}, "notes": ["Our DFT code projects the states on free atoms' orbitals, made orthogonal by Löwdin's method, and our own script averages over energy, so counts and shares are approximate.", "A shell's centre is the mean energy of the middle 80% of its filled states, over all its element's atoms, and its marks are the means around their 10% and 90% points. Its count includes its share of the bonds, so a formally empty shell has one too.", "Energies are from the Fermi level, and states are counted down to −12 eV, or −17 for Al 3p. A shell may have gaps between its marks, so its centre is a mean and needn't be a level. Weight in a distant band can pull a mark far out, and the centre too.", "Densities of states are of both spins, and are converged to about 5%, except beside narrow peaks and in dips. Those at the Fermi level are averaged over about 0.1 eV, so beside a steep edge they take in its tail.", "The rest of the states lies in shells that aren't named, such as most elements' outer s, or in no orbital, as between the atoms. Most metals' empty p shells aren't projected on, so their neighbours' counts and shares take in part of that weight."], "values": {"filled_shells": {"Pd 4d": {"electrons_per_atom": 9.4, "centre_eV": -3.14, "lower_mark_eV": -5.1, "upper_mark_eV": -1.1}, "Cu 3d": {"electrons_per_atom": 9.8, "centre_eV": -2.53, "lower_mark_eV": -4.2, "upper_mark_eV": -1.3}, "Al 3p": {"electrons_per_atom": 2.3, "centre_eV": -4.13, "lower_mark_eV": -6.5, "upper_mark_eV": -0.8}}, "states_at_the_fermi_level_per_eV_per_atom": 0.26, "mean_states_per_eV_per_atom_in_ranges_from_the_fermi_level": {"−1.5 to 0 eV": 1.06, "−0.3 to 0 eV": 0.28, "0 to 0.3 eV": 0.25, "0 to 1.5 eV": 0.27}, "shares_at_the_fermi_level_percent": {"Pd 4d": 26, "Cu 3d": 22, "Al 3p": 13, "the rest": 38}, "states_at_the_fermi_level_per_eV_per_atom_of_its_element": {"Pd 4d": 0.17, "Cu 3d": 0.11, "Al 3p": 0.34}}, "structure": {"cell": {"a": 4.367, "b": 5.238, "c": 6.165, "alpha": 75.86, "beta": 73.73, "gamma": 80.55}, "sites": [["Pd", "2i", 0.1849, 0.7934, 0.6126], ["Pd", "2i", 0.3828, 0.5997, 0.1999], ["Cu", "1a", 0, 0, 0], ["Cu", "2i", 0.2131, 0.2871, 0.603], ["Cu", "2i", 0.4108, 0.0893, 0.1962], ["Al", "1c", 0, 0.5, 0]], "relaxed_in": "r²SCAN", "starting_structure": "a calculated one from the Alexandria database"}, "ground_state": {"method": "r²SCAN", "program": "our DFT code", "energy_above_hull_meV_per_atom": 30, "magnetic_order": "none"}, "notes_on_the_results": {"notes": ["Within 1.5 eV of the Fermi level the density of states, per eV and atom and averaged over about 0.1 eV, is highest (2.70) at the lower end of that range. Within 1.5 eV of the Fermi level it is lowest (0.23) at +0.50 eV."]}, "run_times": {"this_property": ["Our DFT code, r²SCAN single point with density of states (10 atoms, 378 k-points, 2,496-point k-mesh for the density of states): 91 s on 16 vCPUs (AMD EPYC)."]}}